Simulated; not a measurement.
{"material": "amorphous SiO₂/largely crystalline HfO₂ with an oxide layer of 75% Sc and 25% Ta", "family": "dipole layers between amorphous silica and largely crystalline hafnia", "design": {"dopant": "Ta", "codopant": "Sc", "share": 75}, "added_cations_1e14_per_cm2": {"Sc": 5.44, "Ta": 1.81}, "method": "Learned potentials made this structure. NEP89 quenched the two films, and PET-MAD relaxed them, and then, with every mass set to 25 u, melted the middle of the stack at 5000 K, held it at 3200 K for 4.5 ps, cooled it to 1400 K in 9 ps and then to 100 K, and relaxed it. r²SCAN at 500 eV (PAW, Γ point, dipole correction) then relaxed it for up to 12 steps, towards 0.12 eV/Å. Atoms tagged 0 stayed where the potentials put them, and those tagged 2 moved as one body. The undoped stacks' and crystalline oxides' values were calculated beforehand in the DFT code, with the same PAW files. A threshold shift is the vacuum step of a blank, which is the same stack with a layer of HfO₂, less this stack's.", "check_against_measurements": "This method missed its check: for six elements, differences between mean shifts were 0.32 V off, where 0.25 was allowed and predicting no change gives 0.44. That supports a large change's direction, and not its size. The other quantities are unchecked. Measured with Sc alone, in other stacks: −0.05 V for a whole film of its oxide, with fixed charge taken out (Adachi et al., ECS Transactions 11(4), 157, 2007).", "limits": "There is no silicon channel, gate metal or fixed charge, and the layer was put at the interface by hand. The potentials have no explicit long-range electrostatics. PET-MAD's energies favour large dipoles more than r²SCAN's do, so it probably exaggerates differences between layers. The slab's free faces can set its gap. The melt's height is fixed by an assumed volume for each oxide, which the added thickness mostly repeats.", "note": "This is one small glass. Its step scatters from glass to glass by 0.6 to 1.2 V, depending on the layer, so only the mean of many is a prediction. A state's shares are as the DFT code divides it among the atoms, and another division would give other shares.", "zero_of_the_shifts": "The blank only adds HfO₂ to HfO₂, which should shift nothing, yet its vacuum step lies 0.26 ± 0.05 V from that of the stack with no layer, for an unknown cause. So the zero of these shifts is unsure by about that much, and those from the blank were mostly more negative than the measured ones. This layer's mean shift is negative from the blank and positive from the stack with no layer, so the calculation doesn't show which way it moves a threshold.", "threshold_shift_of_all_cells_V": {"mean": -0.131, "standard_error": 0.081, "cells": 126, "mean_from_the_stack_with_no_layer": 0.129}, "r2SCAN": {"vacuum_step_hafnia_less_silica_eV": -1.537, "slab_gap_eV": 3.797, "highest_filled_state_shares": {"O": 0.95, "Si": 0.0, "Hf": 0.04, "Sc": 0.02, "Ta": 0.0}, "lowest_empty_state_shares": {"O": 0.44, "Si": 0.0, "Hf": 0.56, "Sc": 0.0, "Ta": 0.0}, "threshold_shift_V": -0.138, "largest_force_left_eV_per_angstrom": 0.957, "dopants": {"Sc": {"effective_coordination_number": 5.61, "oxygen_bond_angstrom": 2.101, "share_of_its_oxygens_on_Si": 0.24, "share_of_its_oxygens_on_Hf": 0.76}, "Ta": {"effective_coordination_number": 5.5, "oxygen_bond_angstrom": 1.966, "share_of_its_oxygens_on_Si": 0.33, "share_of_its_oxygens_on_Hf": 0.42}}, "Si_O_Si_bridges": 43, "oxygens_on_one_Si": 10, "O_O_bonds": 0}, "structure_from_the_learned_potentials": {"cell_angstrom": [10.5, 10.5, 29.0], "elements": "O O O Si O O O Si Si Si O O O O Si O O O O O O O O O O Si Si O O O Si Si O Si O O Si O O O Si Si Si O Si O O Si O O O O O O O O Si O Si O O Si Si O Si O Si Si O Si O O O Hf O O Hf O O Hf O O O Hf O O Hf Hf Hf O O Hf Hf O O O Hf Hf O O O O O O O Hf O Hf Hf Hf O O O O O O O Hf O O Hf O O Hf O Hf O O O Hf Hf O Hf O O O O O O O O Hf Hf O Sc Ta O Sc O Ta O O O O O Sc O O Sc O O O O Sc Sc O", "tags": "1001110110101101100000101001101011100010000010100111001000101100001101112212211111121222211122112122221221111212122211112211211111112121122221211111111111111111111111", "positions_angstrom": [[7.269, 1.796, 14.315], [8.244, 7.063, 5.163], [1.873, 1.411, 6.982], [5.775, 2.876, 11.959], [1.636, 5.232, 12.134], [2.585, 6.359, 10.095], [1.326, 9.439, 7.251], [7.458, 6.611, 10.991], [10.229, 2.858, 9.576], [7.905, 9.722, 8.458], [9.53, 3.607, 13.67], [9.821, 8.393, 6.441], [8.42, 7.909, 10.874], [5.236, 1.357, 12.414], [4.308, 3.884, 6.371], [1.726, 0.175, 11.887], [5.655, 3.106, 10.325], [9.495, 9.501, 8.788], [7.973, 9.884, 5.248], [5.726, 4.216, 5.648], [7.394, 2.097, 5.515], [3.8, 10.243, 7.476], [4.64, 2.992, 16.107], [7.485, 3.846, 7.564], [7.488, 5.876, 9.511], [7.238, 3.66, 5.952], [0.405, 1.994, 6.731], [1.091, 3.561, 10.044], [8.031, 5.83, 12.286], [1.698, 5.361, 7.718], [4.854, 8.014, 12.233], [2.68, 9.256, 8.099], [3.437, 3.978, 10.554], [2.353, 9.326, 11.161], [10.064, 1.725, 10.732], [7.784, 0.582, 7.577], [1.443, 4.853, 6.187], [3.001, 4.612, 5.677], [7.388, 3.075, 12.157], [8.394, 4.509, 5.173], [8.338, 4.94, 8.422], [3.43, 1.327, 7.372], [1.965, 6.646, 8.657], [0.536, 7.417, 8.714], [8.227, 9.465, 11.178], [4.382, 4.26, 7.975], [9.19, 4.068, 9.49], [0.031, 8.687, 7.844], [7.431, 8.528, 7.42], [2.23, 9.651, 9.605], [3.928, 9.206, 11.506], [9.353, 7.811, 13.93], [0.649, 3.451, 6.095], [0.347, 5.81, 5.384], [7.321, 10.016, 9.93], [4.195, 2.248, 6.284], [9.213, 5.822, 5.699], [9.158, 5.789, 7.326], [7.954, 3.103, 13.674], [9.852, 1.128, 5.851], [3.748, 6.836, 12.515], [2.031, 3.837, 11.331], [8.248, 0.815, 6.024], [3.086, 7.684, 8.038], [8.273, 8.459, 6.004], [10.147, 2.132, 8.127], [2.377, 6.596, 11.684], [4.343, 3.347, 9.372], [3.798, 1.894, 8.844], [0.116, 0.732, 11.863], [1.576, 8.025, 11.744], [5.971, 7.281, 11.302], [9.121, 1.038, 21.561], [5.198, 9.874, 22.262], [7.502, 9.933, 15.183], [3.924, 2.732, 23.46], [5.397, 6.195, 21.949], [9.088, 8.466, 17.613], [9.567, 7.773, 20.972], [2.701, 4.559, 19.562], [3.126, 5.542, 17.878], [0.963, 7.295, 17.33], [1.536, 1.527, 17.636], [2.817, 7.757, 23.206], [8.464, 5.854, 18.757], [1.029, 4.408, 21.767], [5.291, 2.662, 21.919], [7.751, 0.995, 23.098], [0.36, 6.404, 21.749], [6.91, 0.282, 17.953], [5.053, 3.828, 13.095], [5.257, 9.629, 18.355], [2.577, 4.411, 23.069], [3.378, 9.712, 23.655], [8.788, 3.864, 21.221], [7.174, 6.838, 20.918], [10.459, 2.606, 22.026], [2.274, 1.12, 19.431], [5.997, 8.143, 22.751], [6.846, 5.982, 23.447], [3.784, 4.315, 21.424], [6.312, 4.38, 21.542], [6.382, 7.87, 18.128], [8.711, 9.516, 23.06], [1.123, 8.352, 22.297], [0.373, 2.523, 14.933], [3.766, 0.402, 17.895], [5.389, 4.388, 15.058], [7.048, 4.45, 19.596], [7.972, 7.616, 22.621], [5.434, 8.845, 13.48], [9.12, 2.665, 23.579], [0.42, 6.194, 15.06], [1.446, 2.741, 23.632], [1.548, 6.166, 23.51], [1.101, 0.749, 22.091], [0.716, 2.201, 20.092], [8.078, 7.814, 19.288], [8.325, 3.188, 18.5], [6.355, 4.789, 17.421], [10.209, 9.845, 21.498], [3.851, 7.785, 21.548], [9.708, 1.557, 16.108], [3.186, 1.708, 16.379], [6.135, 0.052, 23.837], [5.013, 6.33, 17.714], [7.448, 4.374, 14.666], [3.804, 8.116, 18.137], [6.218, 2.623, 19.858], [9.088, 5.812, 14.02], [7.671, 1.128, 19.616], [5.204, 5.616, 19.648], [7.883, 4.308, 22.945], [1.343, 9.644, 19.742], [6.414, 0.933, 21.533], [8.236, 9.641, 20.217], [10.086, 4.027, 16.353], [6.645, 2.747, 23.428], [9.276, 6.041, 22.957], [3.801, 0.935, 21.584], [4.002, 6.023, 23.468], [2.011, 7.951, 18.915], [2.677, 1.131, 23.23], [0.994, 4.31, 18.535], [9.175, 9.764, 13.923], [6.18, 0.115, 14.005], [9.786, 9.854, 11.578], [3.214, 1.251, 13.185], [5.354, 9.651, 20.203], [10.037, 7.702, 16.066], [1.721, 6.466, 20.172], [2.047, 2.698, 12.46], [2.059, 1.16, 14.762], [3.373, 2.753, 19.275], [10.266, 9.512, 15.612], [10.304, 2.616, 18.143], [2.027, 3.448, 15.756], [9.402, 0.831, 18.645], [1.377, 5.094, 16.704], [4.585, 0.593, 14.869], [10.221, 1.062, 13.378], [8.479, 6.468, 15.865], [4.766, 6.082, 15.687], [8.793, 10.487, 16.961], [8.335, 4.768, 17.042], [7.539, 10.028, 12.528]]}, "structure_after_r2SCAN": {"cell_angstrom": [10.5, 10.5, 29.0], "elements": "O O O Si O O O Si Si Si O O O O Si O O O O O O O O O O Si Si O O O Si Si O Si O O Si O O O Si Si Si O Si O O Si O O O O O O O O Si O Si O O Si Si O Si O Si Si O Si O O O Hf O O Hf O O Hf O O O Hf O O Hf Hf Hf O O Hf Hf O O O Hf Hf O O O O O O O Hf O Hf Hf Hf O O O O O O O Hf O O Hf O O Hf O Hf O O O Hf Hf O Hf O O O O O O O O Hf Hf O Sc Ta O Sc O Ta O O O O O Sc O O Sc O O O O Sc Sc O", "tags": "1001110110101101100000101001101011100010000010100111001000101100001101112212211111121222211122112122221221111212122211112211211111112121122221211111111111111111111111", "positions_angstrom": [[7.259, 1.586, 14.198], [8.244, 7.063, 5.163], [1.873, 1.411, 6.982], [5.745, 2.639, 11.783], [1.603, 5.215, 12.125], [2.563, 6.32, 10.084], [1.326, 9.439, 7.251], [7.445, 6.528, 10.894], [10.223, 2.831, 9.595], [7.905, 9.722, 8.458], [9.417, 3.402, 13.45], [9.821, 8.393, 6.441], [8.457, 7.785, 10.757], [5.27, 1.117, 12.322], [4.308, 3.884, 6.371], [1.781, 0.171, 11.834], [5.65, 2.983, 10.188], [9.495, 9.501, 8.788], [7.973, 9.884, 5.248], [5.726, 4.216, 5.648], [7.394, 2.097, 5.515], [3.8, 10.243, 7.476], [4.085, 2.708, 15.3], [7.485, 3.846, 7.564], [7.424, 5.839, 9.412], [7.238, 3.66, 5.952], [0.405, 1.994, 6.731], [1.079, 3.519, 10.101], [8.005, 5.691, 12.143], [1.698, 5.361, 7.718], [4.874, 7.858, 12.116], [2.68, 9.256, 8.099], [3.424, 3.939, 10.56], [2.422, 9.328, 11.168], [10.063, 1.64, 10.699], [7.784, 0.582, 7.577], [1.443, 4.853, 6.187], [3.001, 4.612, 5.677], [7.328, 2.871, 11.998], [8.394, 4.509, 5.173], [8.338, 4.94, 8.422], [3.43, 1.327, 7.372], [1.965, 6.646, 8.657], [0.536, 7.417, 8.714], [8.302, 9.338, 11.09], [4.382, 4.26, 7.975], [9.198, 4.063, 9.488], [0.031, 8.687, 7.844], [7.431, 8.528, 7.42], [2.246, 9.63, 9.606], [3.997, 9.052, 11.379], [9.311, 7.617, 13.85], [0.649, 3.451, 6.095], [0.347, 5.81, 5.384], [7.318, 9.944, 9.925], [4.195, 2.248, 6.284], [9.213, 5.822, 5.699], [9.158, 5.789, 7.326], [7.842, 2.914, 13.522], [9.852, 1.128, 5.851], [3.783, 6.683, 12.456], [2.03, 3.789, 11.381], [8.248, 0.815, 6.024], [3.086, 7.684, 8.038], [8.273, 8.459, 6.004], [10.147, 2.132, 8.127], [2.371, 6.557, 11.672], [4.309, 3.343, 9.354], [3.798, 1.894, 8.844], [0.196, 0.617, 11.774], [1.646, 8.018, 11.773], [5.96, 7.154, 11.149], [8.696, 0.664, 21.301], [4.772, 9.5, 22.001], [7.523, 9.693, 15.06], [3.498, 2.358, 23.199], [4.971, 5.821, 21.689], [8.781, 8.18, 17.442], [9.185, 7.399, 20.682], [1.875, 3.946, 19.46], [2.663, 5.186, 17.991], [0.662, 7.03, 17.269], [1.096, 0.938, 17.538], [2.392, 7.383, 22.945], [8.04, 5.522, 18.474], [0.604, 4.034, 21.506], [4.865, 2.287, 21.659], [7.326, 0.621, 22.837], [-0.066, 6.03, 21.489], [6.616, -0.139, 17.706], [4.913, 3.561, 12.867], [4.916, 9.231, 18.05], [2.152, 4.036, 22.808], [2.952, 9.338, 23.394], [8.402, 3.5, 20.942], [6.791, 6.478, 20.677], [10.033, 2.232, 21.766], [1.943, 0.63, 19.244], [5.571, 7.769, 22.49], [6.42, 5.608, 23.186], [3.358, 3.941, 21.163], [5.886, 4.006, 21.282], [5.998, 7.466, 17.779], [8.286, 9.142, 22.799], [0.697, 7.978, 22.036], [0.203, 2.302, 14.78], [3.461, 0.066, 17.814], [5.133, 4.288, 14.869], [6.851, 4.05, 19.429], [7.547, 7.242, 22.36], [5.514, 8.571, 13.388], [8.694, 2.29, 23.318], [0.291, 6.007, 14.948], [1.021, 2.366, 23.371], [1.122, 5.792, 23.25], [0.676, 0.375, 21.83], [0.678, 2.11, 19.914], [7.646, 7.44, 18.986], [7.954, 2.921, 18.104], [5.92, 4.476, 16.797], [9.783, 9.471, 21.237], [3.425, 7.411, 21.287], [9.529, 1.329, 15.974], [2.831, 1.613, 16.532], [5.709, -0.322, 23.576], [4.541, 5.922, 17.522], [7.27, 4.211, 14.418], [3.455, 7.736, 17.922], [5.891, 2.245, 19.605], [9.01, 5.554, 13.88], [7.242, 0.662, 19.393], [5.101, 5.222, 19.316], [7.458, 3.934, 22.684], [1.032, 9.247, 19.549], [5.989, 0.559, 21.272], [7.852, 9.245, 20.014], [9.727, 3.857, 15.997], [6.219, 2.373, 23.167], [8.85, 5.667, 22.696], [3.375, 0.561, 21.323], [3.577, 5.649, 23.208], [1.747, 7.49, 18.831], [2.251, 0.757, 22.969], [0.277, 4.127, 18.315], [9.211, 9.596, 13.807], [6.18, -0.149, 13.878], [9.862, 9.732, 11.461], [3.544, 1.732, 13.608], [5.045, 9.262, 19.908], [9.819, 7.481, 15.895], [1.353, 6.003, 20.054], [2.021, 2.709, 12.569], [1.969, 1.044, 14.802], [2.94, 2.44, 18.637], [10.156, 9.302, 15.575], [9.945, 2.304, 17.84], [1.63, 3.178, 15.988], [9.068, 0.59, 18.582], [1.01, 4.944, 16.599], [4.646, 0.226, 14.793], [10.226, 0.879, 13.291], [8.292, 6.26, 15.656], [4.126, 5.76, 15.506], [8.613, 10.2, 16.801], [7.977, 4.467, 16.71], [7.613, 9.842, 12.449]]}, "run_times": ["melt and quench of 2 cells with the learned potential PET-MAD, 64 runs (166 atoms): 2,144 to 5,477 s each on 4 vCPUs (AMD EPYC, Intel Xeon).", "r²SCAN relaxation, 127 runs (166 atoms): 121 to 1,001 s each on 16 vCPUs (AMD EPYC, Intel Xeon).", "HSE06 single point, 4 runs (166 atoms): 422 to 528 s each on 16 vCPUs (AMD EPYC)."]}